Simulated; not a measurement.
{"formula": "AgZn2AlSe4", "space_group": "I-42m", "property": "elastic stiffness", "method": {"name": "r²SCAN, from the stresses under strains of about 1% with the atoms relaxed, at 0 K", "program": "dft", "known_error": "In our tests of r²SCAN on semiconductors and insulators without moments, the bulk modulus was typically 6% from the measured one (167 crystals), and the shear modulus 4%, mostly too high (57)."}, "notes": ["The constants are the independent ones, in Voigt's notation, with x along a and y in the plane of a and b.", "The first three moduli are a polycrystal's, as Hill's means of Reuss's and Voigt's bounds, and they give the sound speeds and the Debye temperature. The hydrostatic bulk modulus is a single crystal's, in the limit of zero pressure. The minimum conductivity is Cahill's estimate of what vibrations alone would carry in the same solid fully disordered, at high temperature, and isn't the crystal's.", "An elastically stable crystal can still have unstable vibrations.", "The remaining notes are on the crystal's structure and ground state.", "r²SCAN puts Cu's and Ag's filled d levels too high, so such a compound's gap is typically 0.6 to 1.1 eV too narrow, and can close."], "values": {"bulk_modulus_GPa": 62.6, "shear_modulus_GPa": 23.9, "young_modulus_GPa": 63.7, "poisson_ratio": 0.33, "elastically_stable": true, "elastic_constants_GPa": {"C11": 83.6, "C12": 51.7, "C13": 53.0, "C33": 80.9, "C44": 32.5, "C66": 33.2}, "density_g_per_cm3": 5.1, "hydrostatic_bulk_modulus_GPa": 62.6, "bulk_modulus_bounds_GPa": [62.6, 62.6], "shear_modulus_bounds_GPa": [22.2, 25.7], "universal_anisotropy_index": 0.77, "bulk_over_shear_modulus": 2.62, "young_moduli_along_x_y_z_GPa": [43.0, 43.0, 39.4], "linear_compressibilities_along_x_y_z_per_TPa": [5.24, 5.24, 5.5], "longitudinal_sound_speed_km_per_s": 4.31, "transverse_sound_speed_km_per_s": 2.17, "mean_sound_speed_km_per_s": 2.43, "debye_temperature_K": 252, "minimum_lattice_thermal_conductivity_W_per_m_K": 0.58}, "structure": {"cell": {"a": 5.814, "c": 11.204}, "sites": [["Ag", "2a", 0, 0, 0], ["Zn", "4d", 0, 0.5, 0.25], ["Al", "2b", 0, 0, 0.5], ["Se", "8i", 0.2328, 0.2328, 0.3714]], "relaxed_in": "r²SCAN", "starting_structure": "a calculated one, made by putting other elements into a structure from the Materials Project or the Crystallography Open Database and relaxing it with the learned potential PET-OMat"}, "ground_state": {"method": "r²SCAN", "program": "dft", "energy_above_hull_meV_per_atom": 10, "magnetic_order": "none"}, "run_times": {"this_property": ["r²SCAN relaxation in a fixed cell for the elastic constants, 2 runs (8 atoms, 5×5×5 k-mesh): 32 s (5 steps) and 37 s (6 steps) on 16 vCPUs (AMD EPYC).", "r²SCAN relaxation in a fixed cell for the elastic constants, 3 runs (8 atoms, 5×5×5 k-mesh): from 14 s (2 steps) to 35 s (5 steps) on 4 vCPUs (AMD EPYC), summing to 83 s.", "Together these used 24 vCPU-minutes."]}}